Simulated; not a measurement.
{"formula": "Ce2TaWN6", "space_group": "P2_1/c", "property": "magnetic ground state among collinear orders", "method": {"name": "r²SCAN", "program": "dft", "known_error": "On compounds of Ce, Yb and the actinides in our tests, it told rightly whether a magnet has a net moment or is an antiferromagnet in 29 of 41, and gave moments to 30 of 43 that have no magnetic order. Its competing phases and elements may have used any of our builds. Put on one zero, their energies agreed within 0.13 meV per atom in nine of ten, but about one magnetic run in fifty ended in another state."}, "notes": ["The moments are spins alone, and a site's is that within a sphere whose radius is about 0.4 of its atom's shortest bond.", "The values with spin–orbit coupling rest on a further run, with no atom moved and the spins started along c. All the others leave it out.", "r²SCAN leaves the 4f electron of trivalent Ce at the Fermi level, which can make an insulator a metal. A partly filled 4f shell has several states in r²SCAN, and a calculation can end in one that is up to 0.1 eV per atom above the lowest."], "caution": "Some of these results are doubtful; see the notes after them.", "values": {"magnetic_order": "antiferromagnetic", "kind_of_order_is_decided_in_this_method": false, "net_moment_μB_per_formula_unit": 0.0, "site_moments_μB": {"Ce": [0.22, -0.22]}, "with_spin_orbit": {"sizes_of_spin_moments_μB": {"Ce": 0.08}}, "without_it_on_the_same_k_points": {"sizes_of_spin_moments_μB": {"Ce": 0.22}}, "list_of_orders": [{"order": "the ground state's order (spins opposed in all of the Ce–Ce pairs at 3.92 Å, 1/4 at 4.00 Å and half at 5.34 Å)", "energy_meV_per_magnetic_atom": -2.0}, {"order": "spins opposed in half of the Ce–Ce pairs at 3.92 Å, half at 4.00 Å and half at 5.34 Å", "energy_meV_per_magnetic_atom": -0.6}, {"order": "parallel spins", "energy_meV_per_magnetic_atom": 0}, {"order": "spins opposed in none of the Ce–Ce pairs at 3.92 Å, 3/4 at 4.00 Å and half at 5.34 Å", "energy_meV_per_magnetic_atom": 0.2}]}, "structure": {"cell": {"a": 5.554, "b": 5.651, "c": 9.655, "beta": 125.03}, "sites": [["Ce", "4e", 0.2559, 0.0483, 0.7502], ["Ta", "2a", 0, 0, 0], ["W", "2d", 0.5, 0, 0.5], ["N", "4e", 0.1661, 0.0223, 0.2532], ["N", "4e", 0.2482, 0.6968, 0.045], ["N", "4e", 0.3498, 0.2032, 0.0461]], "relaxed_in": "r²SCAN", "starting_structure": "a calculated one from the Alexandria database"}, "ground_state": {"method": "r²SCAN", "program": "dft", "energy_above_hull_meV_per_atom": 12}, "notes_on_the_results": {"notes": ["By their coarse meshes of k-points, the list's energies can be several meV off.", "The magnetic order is undecided, since the lowest states are too close to rank with confidence. One of them has a net moment of 0.4 μB per formula unit, and the values are for another. Spins are opposed in all of the Ce–Ce pairs at 3.92 Å and in 1/4 at 4.00 Å. The spins form (1 0 −2) layers 2.3 Å apart, two up and two down. The pairs that N bridges at over 140° are Ce–N–Ce at 5.34 Å (158°), half opposed. DFT often gives a metal weak moments that the real one lacks, so this one's may not be real.", "This is the lowest state found from 14 collinear starts. The list's distances and energies, per Ce, are from rougher runs with fewer k-points, on the structure relaxed from parallel spins. With the full k-points, and relaxed only where that promised a gain, this state lies 1.8 meV per Ce below parallel spins. Relaxing this order promised next to no gain, so its structure is the one to which the parallel start relaxed. The list leaves out further states, from +0.5 up.", "Spin–orbit coupling takes the ground state's density of states at the Fermi level from 0.37 to 0.56 per eV per atom. So large a change may come from a sharp peak, and is then unreliable."]}}